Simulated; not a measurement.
{"formula": "CoS2", "space_group": "Pa-3", "property": "relaxed structure and ground state", "method": {"name": "r²SCAN", "program": "VASP 6.6.1", "in_general": "The crystal is relaxed with density functional theory in VASP, a plane-wave PAW code, using r²SCAN, a meta-GGA functional, with spin. DFT starts from a learned potential's guess (PET-MAD or PET-OMat) where that lies near the starting structure, and from the starting structure too where the guess goes far. A few collinear magnetic orders are tried wherever a moment survives, and the relaxation keeps the starting symmetry unless such an order lowers it. All this is at 0 K, for perfectly ordered crystals, without zero-point energy, spin–orbit coupling, a Hubbard U or long-range dispersion forces. VASP gives the energies, forces and stresses, and our own optimiser moves the atoms and the cell, with the stress corrected for the finite cutoff.", "caveats": ["The ground state's runs didn't search the filling of the open d or f shell, so a state of lower energy, perhaps with a gap, may have been missed."]}, "caution": "Some of these results are doubtful; see the notes after them.", "structure": {"cell": {"a": 5.528}, "sites": [["Co", "4a", 0, 0, 0], ["S", "8c", 0.3905, 0.3905, 0.3905]], "relaxed_in": "r²SCAN", "starting_structure": "a measured one from the Crystallography Open Database", "before_relaxation": {"space_group": "Pa-3", "cell": {"a": 5.538}, "sites": [["Co", "4a", 0, 0, 0], ["S", "8c", 0.3899, 0.3899, 0.3899]]}}, "values": {"volume_Å3_per_atom": 14.08, "density_g_per_cm3": 4.84, "formation_energy_eV_per_atom": -0.464, "cohesive_energy_eV_per_atom": 3.98, "band_gap_eV": 0.0, "magnetic_order": "ferromagnetic", "net_spin_moment_μB_per_formula_unit": 1.0, "largest_atomic_spin_moment_μB": 1.05}, "measured": ["Measured at an unlisted temperature: a = 5.538 Å (Nowack et al., Acta Crystallographica B, 1991; COD 9007682). The relaxed volume is 0.5% smaller. In the measured cell, the relaxed fractional coordinates put every atom within 0.01 Å of its measured place."], "notes_on_the_results": {"notes": ["Relaxed CoS₂: space group Pa-3, 12 atoms in the primitive cell, 14.08 Å³ per atom, 4.84 g/cm³", "Neighbours: Co has 6 S at 2.32 Å [CoS₆ octahedron, angles 86 to 94°]. S has 1 S at 2.10 Å and 3 Co at 2.32 Å. The shortest Co–Co distance is 3.91 Å.", "Formation energy: −0.464 eV per atom, from ferromagnetic fcc Co (space group Fm-3m, lower in r²SCAN than its usual form) and orthorhombic S₈ (space group Fddd).", "Cohesive energy: 3.98 eV per atom, from free atoms. The elements' own are Co 4.70, S 2.93. These all leave out spin–orbit coupling, which usually lowers a free atom's energy more than a bound one's, and so would probably lower the crystal's cohesive energy by up to about 0.05 eV per atom.", "Magnetism: ferromagnetic, with a net moment of 1.00 μB per formula unit (μ₀M = 0.276 T). The moments within atomic spheres, whose radii are about 0.4 of each atom's shortest bond and so grow with it, are Co 1.05 μB.", "This is the lowest state found from 13 collinear starts. On the structure relaxed from parallel spins, rougher runs with fewer k-points give the states these energies in meV per Co, by the share of Co–Co pairs that are opposed: parallel, 0; 1/3 at 3.91 Å and 1/3 at 5.53 Å, +56; 1/4 at 3.91 Å and half at 5.53 Å, +58; 2/3 at 3.91 Å and none at 5.53 Å, +87. With each relaxed and with the full k-points, the best other state of short period lies 68 meV per Co higher. An order that turns over less often, as with two layers up and two down, or unevenly, as with one spin in four, lies closer to parallel spins, at +47 meV per Co with the full k-points, but isn't counted as the best other state. The list leaves out further states, from +95 up.", "The Co ions lie on a symmetry axis with their d level partly filled, and no run started from a Jahn–Teller distortion that alternates from ion to ion. So r²SCAN could have missed a gap that needs such a distortion, or an order of the orbitals or charges.", "Band gap (r²SCAN): none, so it is a metal. The density of states at the Fermi level, averaged over about 0.1 eV, is 0.32 per eV per atom. Its spin polarisation is 100%, in favour of the majority spin. It is a half-metal: the minority spin has a gap of 1.91 eV, with the Fermi level 1.23 eV above the gap's lower edge."]}, "run_times": {"this_calculation": ["VASP, r²SCAN single point, 4 runs (12 atoms, light settings): from 72 s (32 k-points, spin-polarised) to 39 min (128 k-points, spin-polarised) on 4 vCPUs, summing to 43 min.", "VASP, r²SCAN single point, 14 runs (spin-polarised): from 3.0 min (12 atoms, 128 k-points, light settings) to 56 min (24 atoms, 144 k-points) on 16 vCPUs, summing to 2.9 h.", "The learned potential PET-OMat, finite-difference Hessian to precondition DFT's relaxation, 6 runs: from 10 s (12 atoms) to 12 s (24 atoms) on 4 vCPUs (AMD EPYC), summing to 63 s.", "VASP, r²SCAN relaxation, 4 runs (spin-polarised): from 7.0 min (12 atoms, 128 k-points, 3 steps) to 76 min (24 atoms, 64 k-points, 8 steps) on 16 vCPUs, summing to 2.0 h.", "VASP, r²SCAN relaxation, 2 runs (spin-polarised): 9.7 min (12 atoms, 250 k-points, 3 steps) and 14 min (24 atoms, 144 k-points, 2 steps) on 32 vCPUs (Intel Xeon).", "VASP, r²SCAN single point with band energies (12 atoms, 250 k-points, bands at 74 k-points, spin-polarised): 6.0 min on 16 vCPUs (Intel Xeon).", "Together these used 96 vCPU-hours."]}}